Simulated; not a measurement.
{"formula": "CdZnSe2", "space_group": "I-42d", "property": "point defect", "of": {"defect": "Cd vacancy"}, "method": {"name": "r²SCAN+rVV10 supercell at one k-point, searched from several starting structures in PBEsol, corrected for its size, and set against HSE06's band edges", "program": "VASP 6.6.1, with our DFT code for the band edges and the permittivity, and pydefect 0.10.1 for the correction", "known_error": "This sort of defect wasn't checked systematically, but donors' levels deeper than 0.1 eV were 0.4 eV from measured ones on average, and anion vacancies' 0.6 eV, and localised holes were up to 0.8 eV too deep; formation energies were 0.5 eV off for Schottky and Frenkel pairs, nearly all in halides, and a like calculation of neutral oxygen vacancies was 0.8 eV off."}, "notes": ["Charges from +4 to −2 were calculated, in a supercell of 48 atoms whose images lie 11.0 Å apart. There, at one mean-value k-point, away from Γ, VASP relaxed 27 defect structures with PBEsol, and then, with r²SCAN+rVV10, the best at each charge that the defect held. A relaxation stops, often at its first step in the second functional, once it is predicted to gain under 4 meV more in the first or 8 meV in the second, and that gain is counted. One that runs out of steps may have up to 50 meV left. The size correction (after Kumagai and Oba) uses a static permittivity of 9.7.", "At a charge of 0 or above, the vacancy's holes can bond the anions around it in many ways. So further starting structures brought those anions together, or moved one towards the empty site. The most promising new structures, if any, were also relaxed in r²SCAN+rVV10, and count where it finds them clearly lower. A still lower one isn't ruled out.", "The remaining notes are on the crystal's structure and ground state.", "The gap in r²SCAN+rVV10 is typically 20 to 30% too narrow, by our tests."], "caution": "Some of these results are doubtful; see the notes after them.", "values": {"host_band_gap_eV": 1.9, "stable_charges": [2, -1, -2], "further_charges_may_be_stable": true, "transition_levels": [{"charges": "+2/-1", "above_valence_band_eV": null, "below_conduction_band_eV": null}, {"charges": "-1/-2", "above_valence_band_eV": 0.92, "below_conduction_band_eV": 0.98, "kind": "hole localised at the defect"}], "formation_energy_with_fermi_level_at_valence_band_top_eV": {"+2": 1.58, "+1": 2.6, "0": 2.28, "-1": 2.48, "-2": 3.4}, "formation_energy_with_fermi_level_in_mid_gap_eV": 1.5, "growth_for_these_energies": {"favours_the_defect": "most", "chemical_potentials_from_elements_at_0_K_eV": {"Cd": -1.45}, "in_equilibrium_with": ["elemental Se", "solid CdSe from the Materials Project"]}, "opposite_growth": {"chemical_potentials_from_elements_at_0_K_eV": {"Cd": 0.0}, "in_equilibrium_with": ["elemental Cd"], "adds_to_formation_energy_eV": 1.45}, "unpaired_electrons": {"+2": 0, "-1": 1, "-2": 0}, "capture_of_a_carrier": {"charge_before": -1, "captures": "electron", "zero_phonon_line_eV": 0.98, "relaxation_energy_eV": 0.41, "mean_phonon_energy_meV": 16, "huang_rhys_factor": 26.3, "classical_barrier_to_nonradiative_capture_eV": 0.2, "emission_peak_if_radiative_eV": 0.57, "emission_width_at_300_K_eV": 0.35}}, "structure": {"cell": {"a": 5.895, "c": 11.604}, "sites": [["Cd", "4a", 0, 0, 0], ["Zn", "4b", 0, 0, 0.5], ["Se", "8d", 0.278, 0.25, 0.125]], "relaxed_in": "r²SCAN+rVV10", "starting_structure": "a calculated one from the Alexandria database"}, "ground_state": {"method": "r²SCAN+rVV10", "program": "our DFT code", "energy_above_hull_meV_per_atom": 4, "magnetic_order": "none"}, "notes_on_the_results": {"notes": ["Aligned by the mean electrostatic potential, HSE06's valence-band top lies 0.30 eV below r²SCAN+rVV10's, and its conduction-band bottom 0.25 eV above r²SCAN+rVV10's, whose gap is 1.35 eV with the supercell's settings. Unless it is said below, a deep level stays put while those edges move, so its depth changes by that edge's shift.", "The level (+2/−1) isn't settled, since if the localised hole comes out too deep, it comes out too near the valence band. The crossing (+2/−2) doesn't depend on that, and lies 0.46 eV above the valence-band top. At the level (−1/−2) the hole is localised on a single Se (one with 1 Cd and 2 Zn neighbours). Its energy is taken from the orbital that it empties, in the distorted cell with that orbital filled, since r²SCAN would spread it out, and moves with the valence-band top from r²SCAN to HSE06.", "At a charge of −2, its 4 nearest Se (at first 2.64 Å away) move about 0.25 Å inwards. At a charge of +2, one Se atom nearby moves 3.3 Å, into the empty site, and then has 3 Se at 2.49 to 2.64 Å. At a charge of −1 the defect has the localised hole. 58% of its orbital is on one Se, with 8% on another Se nearby. The first Se's 2 bonds to Zn, of 2.40 Å, lengthen by 0.07 Å, and its bond to Cd, of 2.59 Å, lengthens by 0.07 Å. The Se moves 0.36 Å relative to those neighbours.", "At a charge of 0 it or the atoms near it can rearrange, but the best such structure that was found misses being stable by 0.10 eV where it comes nearest: one Se atom nearby moves 1.2 Å towards the site, and then has 1 Se at 2.42 Å, 1 Zn at 2.51 Å and 1 Cd at 2.69 Å, while one other Se atom moves 0.7 Å towards the site.", "These energies put the crystal 4 meV per atom above its competing phases of other formulas, which is within the functional's error, so it is taken as level with them, which narrows the chemical potentials' range or fixes them.", "At a charge of −1 the defect can capture an electron from the conduction-band bottom, which frees 0.98 eV. The atoms then move, by 5.0 amu^½ Å in mass-weighted distance, and give 0.41 eV to phonons, so the emission peaks at 0.57 eV. Of that relaxation, 0.10 eV is the correction for the cell's size, mostly for the ions' polarisation beyond it. The motion and its forces are only those within the cell. By the forces that set off that motion, the phonons' mean energy is 16 meV, and so the Huang–Rhys factor is 26. That makes the band 0.19 eV wide at half its height in the cold, and 0.35 eV at 300 K. The two states' parabolas cross 0.20 eV up, which is the classical barrier to capture without light. Any error in HSE06's gap passes into these energies. Stiff modes rule the phonons' mean energy, so the Huang–Rhys factor is a lower bound. In our tests in GaN, this method's emission peaks were 0.15 to 0.9 eV too low.", "These numbers aren't settled, and are only for information. Counted from the valence-band top, the runs put the level (+2/−1) at 0.30 eV.", "With the Fermi level at the valence-band top, the formation energy is 2.60 eV at a charge of +4. By these runs that charge is never stable, and in a larger cell the defect may not keep it.", "With the Fermi level less than 0.20 eV below the conduction-band bottom its energy is below zero, so it would form until it had pushed the Fermi level back.", "At a charge of +2 it has in effect become Se on Cd's site beside a vacancy of Se. No barrier to that change was calculated, so a plain vacancy may persist, with other levels. Only the nearest neighbours are listed, so longer bonds may be left out."]}, "run_times": {"this_property": ["Our DFT code, r²SCAN single point, 2 runs (8 atoms): 6 s (75 k-points) and 8 s (200 k-points) on 4 vCPUs (AMD EPYC).", "Our DFT code, r²SCAN single point with band energies, 3 runs (8 atoms): from 6 s (75 k-points, bands at 3 k-points) to 10 s (5×5×5 k-mesh, bands at 4 k-points) on 4 vCPUs (AMD EPYC), summing to 26 s.", "Our DFT code, HSE06 single point (8 atoms, 75 k-points): 26 s on 16 vCPUs (AMD EPYC).", "Our DFT code, r²SCAN DFPT Γ-point phonons, permittivity and Born charges with their ground state (8 atoms, 147 k-points, further k-points of its own for the field's response): 54 s on 16 vCPUs (AMD EPYC).", "pydefect, finite-size charge corrections, 34 runs: 2 to 4 s each on 4 vCPUs, summing to 83 s.", "Its runs, timed or not, include those on the perfect crystal, and any on an element, but not those behind its hull of competing phases."]}}